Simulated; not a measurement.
{"formula": "HgI2", "space_group": "P4_2/nmc", "property": "electronic permittivity and Born charges", "method": {"name": "HSE06 perturbation theory, with the ions held, on the structure from r²SCAN+rVV10", "program": "dft", "known_error": "In our tests of HSE06 on 19 crystals without moments, the electronic permittivity was typically 2% from the measured one, and at worst 35% too low."}, "notes": ["The indices and the reflectance, at normal incidence, hold well below the gap and above the vibrations, and the polarisability is by Clausius and Mossotti's relation. A single permittivity is a mean over directions, and the single index and the reflectance follow from the mean electronic permittivity. The principal indices are listed lowest first, and the birefringence is their spread.", "Tensors have x along a and y in the plane of a and b, and a Born tensor is that of the atom at its site's listed position, with a row for each direction of the field.", "The structure's stability wasn't tested in HSE06.", "The values leave out spin–orbit coupling.", "The remaining notes are on the crystal's structure and ground state.", "The gap of a halide in r²SCAN+rVV10 is typically 25 to 35% too narrow, by our tests.", "With spin–orbit coupling a gap in r²SCAN+rVV10 is usually too narrow, so it needn't be nearer the real one than the gap without."], "caution": "Some of these results are doubtful; see the notes after them.", "values": {"electronic_permittivity": 5.14, "refractive_index": 2.27, "principal_refractive_indices": [2.203, 2.298, 2.298], "birefringence": 0.095, "reflectance_below_the_gap": 0.15, "electronic_polarisability_Å3_per_formula_unit": 16.7, "electronic_permittivity_tensor": [[5.28, 0, 0], [0, 5.28, 0], [0, 0, 4.85]], "born_charges_e": [{"site": "Hg", "mean": 2.61, "tensor": [[2.85, 0, 0], [0, 2.85, 0], [0, 0, 2.12]]}, {"site": "I", "mean": -1.31, "tensor": [[-0.46, 0, 0], [0, -2.39, 0], [0, 0, -1.06]]}]}, "measured": ["Measured: refractive index 2.7 (at 589 nm, higher of two listed values).", "Measured: refractive index 2.5 (at 589 nm).", "Measured: refractive index 2.45 (at 589 nm, lower of two listed values).", "Measured: size of the birefringence 0.293 (tetragonal, at 589 nm)."], "structure": {"origin_choice": 2, "cell": {"a": 4.4, "c": 12.466}, "sites": [["Hg", "2a", 0.75, 0.25, 0.75], ["I", "4d", 0.25, 0.25, 0.1085]], "relaxed_in": "r²SCAN+rVV10", "starting_structure": "a measured one from the Crystallography Open Database"}, "ground_state": {"method": "r²SCAN+rVV10", "program": "dft", "energy_above_hull_meV_per_atom": 0, "magnetic_order": "none"}, "notes_on_the_results": {"notes": ["Where the gap without exact exchange is narrow or closed, as it is here, HSE06's electronic permittivity can be far off."]}, "run_times": {"this_property": ["HSE06 single point (6 atoms, 32 k-points): 12 s on 16 vCPUs (AMD EPYC).", "HSE06 DFPT permittivity and Born charges with their ground state (6 atoms, 32 k-points, 400-point k-mesh for the field's response in a reduced basis, 576-point k-mesh for the sum of the electric susceptibility, 9-point k-mesh for the exact exchange in that response): 13 min on 32 vCPUs (AMD EPYC).", "Together these used 6.7 vCPU-hours."]}}